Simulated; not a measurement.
{"formula": "BaPtAs2", "space_group": "Cm", "property": "orbital make-up of the electronic states", "method": {"name": "r²SCAN+rVV10, with Löwdin's projections of the states", "program": "our DFT code", "known_error": "In our tests on 61 crystals, our DFT code and VASP agreed within 0.05 eV on a centre and 1 point on a share nine times in ten, but another choice of orbitals often changes a share by 10 to 60% of itself, and typically moves a centre by 0.1 eV, or by 0.3 for an early metal's d and 0.7 for a metal's p."}, "notes": ["Our DFT code projects the states on free atoms' orbitals, made orthogonal by Löwdin's method, and our own script averages over energy, so counts and shares are approximate.", "A shell's centre is the mean energy of the middle 80% of its filled states, over all its element's atoms, and its marks are the means around their 10% and 90% points. Its count includes its share of the bonds, so a formally empty shell has one too.", "Energies are from the Fermi level, and states are counted down to −12 eV, or −17 for Ba 5p, As 4s and As 4p. A shell may have gaps between its marks, so its centre is a mean and needn't be a level. Weight in a distant band can pull a mark far out, and the centre too.", "Densities of states are of both spins, and are converged to about 5%, except beside narrow peaks and in dips. Those at the Fermi level are averaged over about 0.1 eV, so beside a steep edge they take in its tail.", "The rest of the states lies in shells that aren't named, such as most elements' outer s, or in no orbital, as between the atoms. Most metals' empty p shells aren't projected on, so their neighbours' counts and shares take in part of that weight.", "The empty d shell of Ba is projected on for the shares, and not for the counts.", "The d shell of Ba is wide enough to take in part of the neighbours' states, so its weight at the Fermi level can be too high.", "These states are calculated without spin–orbit coupling, which would split Ba 5p and Pt 5d."], "structure": {"cell": {"a": 11.345, "b": 3.989, "c": 4.9, "beta": 110.98}, "sites": [["Ba", "2a", 0, 0, 0], ["Pt", "2a", 0.2381, 0, 0.5852], ["As", "2a", 0.6753, 0, 0.8018], ["As", "2a", 0.7944, 0, 0.3388]], "relaxed_in": "r²SCAN+rVV10", "starting_structure": "a calculated one from the Alexandria database"}, "values": {"filled_shells": {"Ba 5p": {"electrons_per_atom": 6.0, "centre_eV": -14.17, "lower_mark_eV": -14.6, "upper_mark_eV": -12.9}, "Pt 5d": {"electrons_per_atom": 9.0, "centre_eV": -3.77, "lower_mark_eV": -5.5, "upper_mark_eV": -2.2}, "As 4s": {"electrons_per_atom": 1.7, "centre_eV": -11.34, "lower_mark_eV": -13.8, "upper_mark_eV": -6.2}, "As 4p": {"electrons_per_atom": 3.8, "centre_eV": -3.59, "lower_mark_eV": -7.4, "upper_mark_eV": -1.2}}, "states_at_the_fermi_level_per_eV_per_atom": 0.11, "mean_states_per_eV_per_atom_in_ranges_from_the_fermi_level": {"−1.5 to 0 eV": 0.33, "−0.3 to 0 eV": 0.083, "0 to 0.3 eV": 0.16, "0 to 1.5 eV": 0.4}, "shares_at_the_fermi_level_percent": {"As 4p": 44, "Ba 5d": 24, "Pt 5d": 8, "As 4s": 8, "the rest": 15}, "states_at_the_fermi_level_per_eV_per_atom_of_its_element": {"Ba 5d": 0.1, "Pt 5d": 0.036, "As 4s": 0.016, "As 4p": 0.093}}, "ground_state": {"method": "r²SCAN+rVV10", "program": "our DFT code", "energy_above_hull_meV_per_atom": 91, "magnetic_order": "none"}, "notes_on_the_results": {"notes": ["Within 1.5 eV of the Fermi level the density of states, per eV and atom and averaged over about 0.1 eV, is highest (0.82) at −1.25 eV. Within 1.5 eV of the Fermi level it is lowest (0.081) at −0.05 eV.", "The remaining notes are on the crystal's structure and ground state.", "Another structure of this formula, one from the Materials Project in space group Cmcm, lies 78 meV per atom below the crystal."]}, "run_times": {"this_property": ["Our DFT code, r²SCAN+rVV10 single point with density of states, 2 runs (4 atoms, 800 k-points, 4,536-point k-mesh for the density of states): 65 to 88 s each on 16 vCPUs (Intel Xeon).", "Of these, the runs added for the analysis of the shells (methods run: r²SCAN+rVV10) used 23 vCPU-minutes.", "Of these, the runs added for the analysis of the Fermi level (methods run: r²SCAN+rVV10) used 17 vCPU-minutes.", "A calculation may also rest on runs that weren't added for it."]}}